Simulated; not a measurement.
{"formula": "SrSiP2", "space_group": "I-42d", "property": "Seebeck coefficient against doping and temperature", "of": {"carriers": "electrons"}, "method": {"name": "Boltzmann equation at a constant relaxation time, on r²SCAN's bands with spin–orbit coupling", "program": "The DFT code and BoltzTraP2 26.3.1", "known_error": "In our only tests with gaps over 1 eV in r²SCAN, on three oxides and TiCoSb, whose gaps reach 2.2 eV, it fell short of all 14 measured coefficients, typically by a third."}, "notes": ["BoltzTraP2 interpolated the bands from 115 k-points that symmetry leaves distinct, and misses further points near the edges by about 1 meV.", "Each mass is that of one parabolic band with as many electrons and the same conductivity or Seebeck coefficient.", "The values without an axis are for grains of all orientations side by side.", "While one sign of carrier conducts, the coefficient depends on how the relaxation time changes with energy, and not on its length. The second set of values has scattering in proportion to the density of states, which in doped crystals missed measurements by more, nearly always falling short, and sometimes had the wrong sign.", "The highest power factor is sought among the dopings of 10¹⁷ to 10²¹ per cm³ that give the coefficient the carriers' own sign, and leave the Fermi level within 0.5 eV of the gap.", "Doping only moves the Fermi level in the static crystal's bands, which is crude at 10²¹ per cm³. Phonon drag and polarons are left out, and whether the crystal can be so doped or so heated isn't calculated.", "The remaining notes are on the crystal's structure and ground state.", "The gap in r²SCAN is typically 20 to 30% too narrow, by our tests."], "values": {"net_doping_per_cm3": [1e+18, 1e+19, 1e+20, 1e+21], "seebeck_coefficient_microvolt_per_K": {"300 K": [-451, -267, -170, -84], "600 K": [-659, -464, -287, -133], "900 K": [-738, -540, -346, -165]}, "seebeck_coefficient_with_scattering_by_density_of_states_microvolt_per_K": {"300 K": [-360, -172, -24, -13], "600 K": [-490, -295, -118, -22], "900 K": [-586, -389, -199, -55]}, "seebeck_coefficient_by_axis_microvolt_per_K": {"a": {"300 K": [-449, -264, -168, -85], "600 K": [-657, -462, -286, -133], "900 K": [-737, -539, -345, -164]}, "c": {"300 K": [-458, -274, -175, -83], "600 K": [-664, -469, -290, -133], "900 K": [-740, -542, -348, -166]}}, "conductivity_over_relaxation_time_1e18_per_ohm_m_s": {"300 K": [0.047, 0.46, 4.3, 37], "600 K": [0.038, 0.37, 3.6, 29], "900 K": [0.028, 0.28, 2.7, 23]}, "conductivity_over_relaxation_time_by_axis_1e18_per_ohm_m_s": {"a": {"300 K": [0.05, 0.5, 4.5, 38], "600 K": [0.039, 0.39, 3.7, 30], "900 K": [0.029, 0.29, 2.8, 24]}, "c": {"300 K": [0.04, 0.4, 3.9, 34], "600 K": [0.034, 0.34, 3.3, 27], "900 K": [0.025, 0.25, 2.5, 21]}}, "undoped_seebeck_coefficient_microvolt_per_K": {"900 K": 200}, "undoped_seebeck_coefficient_with_scattering_by_density_of_states_microvolt_per_K": {"900 K": 687}, "undoped_seebeck_coefficient_by_axis_microvolt_per_K": {"a": {"900 K": 43}, "c": {"900 K": 414}}, "undoped_conductivity_over_relaxation_time_1e18_per_ohm_m_s": {"900 K": 0.00051}, "undoped_conductivity_over_relaxation_time_by_axis_1e18_per_ohm_m_s": {"a": {"900 K": 0.00044}, "c": {"900 K": 0.00065}}, "undoped_carriers_of_each_sign_per_cm3": {"900 K": 6600000000000000.0}, "fermi_level_above_the_conduction_band_bottom_eV": {"300 K": [-0.06, 0.0, 0.1, 0.22], "600 K": [-0.22, -0.1, 0.03, 0.19], "900 K": [-0.42, -0.24, -0.06, 0.14]}, "conductivity_mass_in_electron_masses": {"300 K": [0.6, 0.61, 0.65, 0.77], "600 K": [0.75, 0.76, 0.79, 0.97], "900 K": [1.0, 1.0, 1.0, 1.2]}, "seebeck_mass_in_electron_masses": {"300 K": [0.72, 0.78, 1.6, 2.9], "600 K": [1.8, 1.8, 2.1, 2.6], "900 K": [2.2, 2.2, 2.3, 2.3]}, "highest_power_factor_over_relaxation_time_1e10_W_per_m_K2_s": {"300 K": 28, "600 K": 53, "900 K": 62}, "doping_at_that_power_factor_per_cm3": {"300 K": 6e+20, "600 K": 7e+20, "900 K": 8e+20}, "seebeck_coefficient_at_that_power_factor_microvolt_per_K": {"300 K": -110, "600 K": -159, "900 K": -180}, "gap_of_these_bands_eV": 1.5}, "structure": {"cell": {"a": 6.85, "c": 7.84}, "sites": [["Sr", "4a", 0, 0, 0], ["Si", "4b", 0, 0, 0.5], ["P", "8d", 0.3424, 0.25, 0.125]], "relaxed_in": "r²SCAN", "starting_structure": "a calculated one from the Alexandria database"}, "ground_state": {"method": "r²SCAN", "program": "dft", "energy_above_hull_meV_per_atom": 15, "magnetic_order": "none"}, "notes_on_the_results": {"notes": ["The bands have a gap of 1.50 eV, against a gap of 1.51 eV without spin–orbit coupling.", "Within 0.3 eV of their bottom, the conduction bands have minima at Γ (one valley), at a point near k = (0.64, 0, 0) (4 valleys, 0.12 eV higher) and at a point near k = (0.33, 0.33, 0.64) (8 valleys, 0.14 eV higher). Here k is in the reciprocal axes of the conventional cell. Valleys with a barrier of under 15 meV between them count as one.", "The undoped values hang on the gap, and the coefficient above all on the assumption that electrons and holes have the same relaxation time. At 900 K they hold only for a perfect crystal, since a real one's defects can outnumber so few carriers. At 300 and 600 K the gap is too wide for the sums to give them.", "The remaining notes are on the crystal's structure and ground state.", "The crystal lies 15 meV per atom above another structure of this formula, one from Alexandria in space group C2/c."]}, "run_times": {"this_property": ["r²SCAN+SOC single point with band energies, 3 runs (8 atoms, 75 k-points): from 10 s (bands at 22 k-points) to 19 s (bands at 94 k-points) on 16 vCPUs (Intel Xeon), summing to 40 s.", "BoltzTraP2, band interpolation and Boltzmann transport (8 atoms, 12 bands, 115 irreducible k-points): 7 s on 4 vCPUs (AMD EPYC).", "BoltzTraP2, band interpolation and search for valleys (8 atoms, 12 bands, 115 irreducible k-points): 3 s on 4 vCPUs (AMD EPYC).", "Together these used 11 vCPU-minutes."]}}